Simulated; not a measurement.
{"formula": "CsRb2Bi2Cl9", "space_group": "P-3m1", "property": "effective masses", "method": {"name": "r²SCAN+rVV10 without spin–orbit coupling or phonons, as the bare bands' conductivity masses, averaged over each edge's carriers at 300 K", "program": "The DFT code and BoltzTraP2 26.3.1", "known_error": "Without spin–orbit coupling, masses in compounds of Tl, Pb, Bi, Po or At can be far off, and in our tests on two lead chalcogenides were about four times the measured ones or more."}, "notes": ["A carrier's mass is the harmonic mean over directions.", "The distance to the next band is the least at one k-point, among the states within 0.1 eV of the edge.", "Spin–orbit coupling on its heavy atoms can change the masses markedly.", "The remaining notes are on the crystal's structure and ground state.", "Without spin–orbit coupling, the gap in r²SCAN+rVV10 of a compound of Pb, Bi or Po can be far wider than the real one, as it is in PbTe and Bi₂Te₃.", "With spin–orbit coupling a gap in r²SCAN+rVV10 is usually too narrow, so it needn't be nearer the real one than the gap without."], "caution": "Some of these results are doubtful; see the notes after them.", "values": {"electron_mass_mₑ": 0.7, "electron_masses_by_direction_mₑ": {"in the ab plane": 0.7, "along c": 0.71}, "electron_density_of_states_mass_mₑ": 1.3, "effective_density_of_conduction_states_at_300_K_per_cm3": 3.6e+19, "conduction_bottom_at": "Γ", "distance_to_the_next_conduction_band_eV": 0.0, "hole_mass_mₑ": 1.2, "hole_masses_by_direction_mₑ": {"in the ab plane": 2.8, "along c": 0.57}, "hole_density_of_states_mass_mₑ": 2.2, "effective_density_of_valence_states_at_300_K_per_cm3": 8.3e+19, "valence_top_at": "Γ", "distance_to_the_next_valence_band_eV": 1.03}, "structure": {"cell": {"a": 7.484, "c": 9.303}, "sites": [["Cs", "1a", 0, 0, 0], ["Rb", "2d", "1/3", "2/3", 0.3477], ["Bi", "2d", "1/3", "2/3", 0.8065], ["Cl", "3e", 0.5, 0, 0], ["Cl", "6i", 0.166, 0.834, 0.6563]], "relaxed_in": "r²SCAN+rVV10", "starting_structure": "a calculated one, made by putting other elements into a structure from the Materials Project or the Crystallography Open Database and relaxing it with the learned potential PET-OMat"}, "ground_state": {"method": "r²SCAN+rVV10", "program": "dft", "energy_above_hull_meV_per_atom": 26, "magnetic_order": "none"}, "notes_on_the_results": {"notes": ["With spin–orbit coupling the conduction bottom is at A, so the electrons' masses may differ from these.", "The remaining notes are on the crystal's structure and ground state.", "The crystal's relaxation began in space group P321 with 14 atoms in the primitive cell, and ended within 0.03 Å of the higher symmetry of space group P-3m1."]}, "run_times": {"this_property": ["r²SCAN+rVV10 single point with band energies, 6 runs (14 atoms, 18 k-points): from 10 s (bands at 24 k-points) to 74 s (bands at 320 k-points) on 16 vCPUs (Intel Xeon), summing to 3.6 min.", "BoltzTraP2, band interpolation and Boltzmann transport (14 atoms, 4 bands, 438 irreducible k-points): 8 s on 4 vCPUs (AMD EPYC).", "Together these used 58 vCPU-minutes."]}}